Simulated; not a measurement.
{"formula": "Y4Ga2O9", "space_group": "P2_1/c", "property": "relaxed structure and formation energy", "method": {"name": "r²SCAN", "program": "dft", "known_error": "On oxides and halides in our tests, it missed measured formation enthalpies by 0.07 eV per atom and volumes by 1% on average. Its competing phases and elements may have used any of our builds. Put on one zero, their energies agreed within 0.13 meV per atom in nine of ten, but about one magnetic run in fifty ended in another state."}, "notes": ["A learned potential took the relaxation's first steps, and DFT finished it. No distortion of lower symmetry was looked for, except any that an order of spins or orbitals brings, so the crystal may be unstable against one.", "The hull is built from a list of measured and predicted phases of these elements, in the same method. Most of those were relaxed by a learned potential and then loosely by DFT, which in a few left the potential's cell as it was.", "In our tests the cohesive energies of 22 transition metals missed by 0.4 eV per atom on average, and a compound carries its elements' errors in proportion.", "A label such as Y1 counts that element's sites, in the structure's order.", "The formation energy is relative to hcp Y (ferromagnetic in r²SCAN, unlike the real metal; the moments lower that metal by about 40 meV per Y atom), α-Ga and O₂ molecules.", "The gap in r²SCAN is typically 20 to 30% too narrow, by our tests."], "values": {"formation_energy_eV_per_atom": -3.281, "energy_above_hull_meV_per_atom": 29, "cohesive_energy_eV_per_atom": 6.46, "band_gap_eV": 4.28, "gap_is_direct": true, "least_direct_gap_eV": 4.28, "density_g_per_cm3": 5.09, "volume_Å3_per_atom": 13.9, "magnetic_order": "none", "dimensions_of_bonding": 3, "is_polar": false, "nearest_neighbours_Å": {"Ga–O": 1.81, "Y–O": 2.19}, "neighbours": {"Y1": "7 O (6 at 2.26 to 2.40 and 1 at 2.75 Å)", "Y2 and Y4": "7 O at 2.24 to 2.59 Å", "Y3": "6 O at 2.19 to 2.36 Å [YO₆ octahedron, angles 73 to 116°]", "Ga1 and Ga2": "4 O at 1.81 to 1.86 Å [GaO₄, with angles of 90 to 133°]", "O1": "1 Ga at 1.82 Å and 3 Y (1 at 2.29, 1 at 2.31 and 1 at 2.75 Å)", "O2, O3, O5 and O9": "1 Ga at 1.81 to 1.85 Å and 3 Y at 2.19 to 2.59 Å", "O4": "4 Y at 2.32 to 2.40 Å", "O6": "2 Ga at 1.86 Å (140° apart) and 2 Y at 2.34 and 2.39 Å", "O7": "4 Y (1 at 2.24, 1 at 2.26 and 2 at 2.27 Å)", "O8": "1 Ga at 1.81 Å and 2 Y at 2.28 and 2.30 Å"}, "shortest_distances_of_other_pairs_Å": {"Y–Ga": 3.27, "Ga–Ga": 3.49, "Y–Y": 3.5}, "lowest_mixture_of_other_formulas": [{"formula": "Y3Ga5O12", "space_group": "Ia-3d", "share_of_atoms": 0.533, "formation_energy_eV_per_atom": -2.82, "structure_is_from": "the Materials Project"}, {"formula": "Y2O3", "space_group": "Ia-3", "share_of_atoms": 0.467, "formation_energy_eV_per_atom": -3.871, "structure_is_from": "the Materials Project"}], "energy_above_that_mixture_meV_per_atom": 29}, "structure": {"cell": {"a": 7.359, "b": 10.535, "c": 11.307, "beta": 107.87}, "sites": [["Y", "4e", 0.0841, 0.115, 0.4095], ["Y", "4e", 0.236, 0.6183, 0.7201], ["Y", "4e", 0.2741, 0.1001, 0.7995], ["Y", "4e", 0.4079, 0.6309, 0.058], ["Ga", "4e", 0.0851, 0.6729, 0.3914], ["Ga", "4e", 0.4463, 0.1678, 0.1209], ["O", "4e", 0.0251, 0.5149, 0.3266], ["O", "4e", 0.0351, 0.2345, 0.7478], ["O", "4e", 0.1179, 0.7393, 0.5455], ["O", "4e", 0.1882, 0.0058, 0.6052], ["O", "4e", 0.3136, 0.2356, 0.9719], ["O", "4e", 0.3213, 0.7315, 0.387], ["O", "4e", 0.3342, 0.0009, 0.3915], ["O", "4e", 0.4333, -0.0018, 0.141], ["O", "4e", 0.4783, 0.2467, 0.7688]], "relaxed_in": "r²SCAN", "before_relaxation": {"source": "a calculated one from the Materials Project", "space_group": "P2_1/c", "cell": {"a": 7.425, "b": 10.672, "c": 11.416, "beta": 107.72}, "sites": [["Y", "4e", 0.0827, 0.1155, 0.408], ["Y", "4e", 0.2374, 0.6155, 0.7198], ["Y", "4e", 0.2737, 0.099, 0.8001], ["Y", "4e", 0.4064, 0.6286, 0.0586], ["Ga", "4e", 0.0861, 0.6761, 0.3913], ["Ga", "4e", 0.4459, 0.171, 0.1223], ["O", "4e", 0.0247, 0.5185, 0.3246], ["O", "4e", 0.0355, 0.2328, 0.7485], ["O", "4e", 0.1206, 0.7388, 0.5469], ["O", "4e", 0.1875, 0.006, 0.6053], ["O", "4e", 0.3096, 0.234, 0.9724], ["O", "4e", 0.3223, 0.7386, 0.3866], ["O", "4e", 0.334, 0.003, 0.3917], ["O", "4e", 0.437, 0.0013, 0.1433], ["O", "4e", 0.4798, 0.2448, 0.7713]]}}, "notes_on_the_results": {"notes": ["Through its 6 to 7 O, each Y shares edges with 5 to 8 Y and 0 to 2 Ga, and corners with 1 to 2 Y and 1 to 5 Ga. Through its 4 O, Ga1 shares edges with 3 Y, and corners with 5 Y and 1 Ga (Ga–O–Ga 140°). Through its 4 O, Ga2 shares edges with 2 Y, and corners with 6 Y and 1 Ga (Ga–O–Ga 140°).", "Another structure of this formula, one from the Materials Project in space group P2_1/c too, is level with the crystal, and has nearly the same volume.", "No moments survive from a start with parallel spins.", "The band gap is direct, at Γ."]}, "run_times": {"relaxation_and_ground_state": ["The learned potential PET-MAD, first guess at the structure, which DFT may not use (60 atoms): 14 s on 4 vCPUs (Intel Xeon).", "r²SCAN single point, 2 runs (60 atoms): 23 s (12 k-points, spin-polarised) and 44 s (48 k-points) on 16 vCPUs (AMD EPYC).", "r²SCAN relaxation (60 atoms, 12 k-points, 5 steps): 22 s on 16 vCPUs (AMD EPYC).", "r²SCAN single point with band energies, 2 runs (60 atoms, 12 k-points): 15 s (bands at 5 k-points) and 47 s (bands at 54 k-points) on 16 vCPUs (AMD EPYC).", "Together these used 41 vCPU-minutes."]}}